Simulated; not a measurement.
{"formula": "Ti5IrPt4", "space_group": "P4/mmm", "property": "plasma frequency and Fermi velocity", "method": {"name": "r²SCAN", "program": "The DFT code and BoltzTraP2 26.3.1", "known_error": "In our tests on 28 metals, its plasma frequencies missed the measured ones by 13% in the median and were mostly too high, most of all in the magnets Fe and FeSn, at 1.7 and 2.6 times the measured."}, "notes": ["BoltzTraP2 interpolated the bands from 1332 irreducible k-points. The sums over the Fermi surface are at 300 K, without spin–orbit coupling. The plasma frequency is Drude's, unscreened. All electrons are taken to have one mean free path λ, which isn't calculated. Correlations that make electrons heavier are left out.", "These are the figures of the magnetic order that is given, and can change much with that order.", "The remaining notes are on the crystal's structure and ground state.", "r²SCAN can give a metal moments that are too large, or that the real one lacks, and can choose the wrong order."], "caution": "The crystal's structure or ground state is in some doubt; see the notes after the results.", "values": {"plasma_frequency_eV": 4.61, "rms_fermi_velocity_1e5_m_per_s": 4.42, "resistivity_times_mean_free_path_1e-16_ohm_m2": 10.8, "lowest_plasma_frequency_eV": 3.92, "highest_plasma_frequency_eV": 4.92, "resistivity_times_mean_free_path_along_best_axis_1e-16_ohm_m2": 9.46, "resistivity_times_mean_free_path_along_worst_axis_1e-16_ohm_m2": 14.8}, "structure": {"cell": {"a": 2.835, "c": 19.022}, "sites": [["Ti", "1a", 0, 0, 0], ["Ti", "2g", 0, 0, 0.2026], ["Ti", "2g", 0, 0, 0.406], ["Ir", "1d", 0.5, 0.5, 0.5], ["Pt", "2h", 0.5, 0.5, 0.1017], ["Pt", "2h", 0.5, 0.5, 0.3039]], "relaxed_in": "r²SCAN", "starting_structure": "a calculated one from the Alexandria database"}, "ground_state": {"method": "r²SCAN", "program": "dft", "energy_above_hull_meV_per_atom": 23, "magnetic_order": "antiferromagnetic", "kind_of_order_is_decided_in_this_method": false}, "notes_on_the_results": {"notes": ["The plasma frequency is 4.92 eV in the ab plane and 3.92 along c, with a root mean square of 4.61. On their own k-mesh, these sums have 0.64 states per eV and atom at the Fermi level.", "The resistivity times λ is 9.46 × 10⁻¹⁶ Ω m² in the ab plane and 14.8 along c, with a harmonic mean of 10.8.", "The remaining notes are on the crystal's structure and ground state.", "The magnetic order is undecided, since the lowest states are too close to rank with confidence."]}, "run_times": {"this_property": ["r²SCAN single point with band energies, 19 runs (20 atoms, 288 k-points, spin-polarised): from 38 s (bands at 45 k-points) to 99 s (bands at 267 k-points) on 16 vCPUs (AMD EPYC), summing to 24 min.", "BoltzTraP2, band interpolation and Boltzmann transport, 5 runs (20 atoms): from 7 s (48 bands, 45 irreducible k-points) to 28 s (52 bands, 1,332 irreducible k-points) on 4 vCPUs (AMD EPYC), summing to 67 s.", "Together these used 6.4 vCPU-hours."]}}